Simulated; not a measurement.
{"material": "Er on 4H-SiC(000-1)", "family": "contacts to silicon carbide", "design": {"semiconductor": "4H-SiC", "face": "(000-1)", "contact": "Er"}, "name": "Er on 4H-SiC(000-1)", "semiconductor": "4H-SiC", "semiconductor_face": "(000-1)", "contact": "Er", "contact_structure": "hcp", "contact_space_group": "P6_3/mmc", "spin": "none, so any magnetic order is left out", "terminating_element": null, "segregated_element": null, "method": "Periodic cells of alternating semiconductor and contact, each with two interfaces and its own orientation of the contact, which takes the strain. The learned potential PET-MAD chose each cell's endings and arrangement. Our DFT code then relaxed all but the semiconductor's middle in r²SCAN (PAW, 480 eV). A barrier joins r²SCAN's Fermi level to the bulk's HSE06 band edges through the electrostatic potential in that middle, with spin–orbit coupling in the valence edge. It is the named face's, and the interface energy is the mean of that face's and the opposite one's. The interface energy is against the bulk semiconductor and the strained contact, whose strain energy is the learned potential's, at the chemical potentials given, which are in the middle of any range that is left free, and against the pure element for any added atoms. That with no reservoir has each cell at the potentials that favour it least, of those that the two crystals allow. A relaxation has settled once its forces are under 0.12 eV/Å and the next step promises under 0.03 eV, or once they are under 0.35 eV/Å and two steps have gained under 0.03 eV.", "check_against_measurements": {"summary": "This method failed its comparison with measurements on such contacts. Against 8 published barriers of cleanly laid or reacted contacts on bare 6H-SiC, it was 0.39 eV off (root mean square), and 0.18 eV too high on average. Seven more, on oxygen-covered 3C-SiC, were 0.71 eV too low. Over all 15, the difference between two contacts was 0.51 eV off, which is worse than the 0.41 eV of predicting none, and had the right sign in only 12 of 23 pairs that differ by 0.2 eV or more. Most compounds, and interface energies, are unchecked. The calculated gaps are 0.11 to 0.14 eV under the measured ones in Hara's thesis (Kyoto University). So these values are this method's, and aren't known to be a real contact's.", "properties": {}}, "known_limit": "Where our DFT code holds a lanthanide's 4f shell in the core, it uses pslibrary's PAW files with an added f projector. That projector was set by agreement with VASP, so a repeat in VASP isn't wholly independent.", "notes": ["with one cell, the barrier is that of the arrangement found, and another search could give a different one", "on this polar face the barrier is rough, as the potential's slope in the semiconductor's middle is followed in a straight line to the face", "the 4f electrons of Er are held in the core, as for a trivalent atom", "every interface is clean and at 0 K; the search lets the outer 3 to 4 Å of each crystal mix, which for a reactive metal can take up most or all of the contact, as that may be only 11 Å thick", "the search is short and can miss the lowest arrangement, and the barriers have no image lowering or band bending", "the k-mesh is shifted to leave out the zone's centre, so states at a band's very edge aren't sampled; a negative barrier means that the Fermi level lies in the band, and its size is rough", "VASP supplied the band edges' small steps from the k-mesh to the true extrema, and the spin–orbit shift", "the learned potential was given Y in place of Er", "the search could add or remove outer atoms, so the element that meets the contact needn't be the one that usually ends this face"], "caution": "Some of these results are doubtful; see the notes after them.", "electron_barrier_eV": 2.16, "hole_barrier_eV": 0.98, "hse06_band_gap_eV": 3.14, "interface_energy_J_per_m2": 0.91, "interface_energy_with_no_reservoir_J_per_m2": 1.08, "values_are": "means over the cells", "cells_without_a_result": 0, "barrier_standard_error_eV": 0.27, "barrier_standard_error_is": "from the 0.27 eV by which such a contact's cells usually scatter", "chemical_potentials_against_the_elements_eV": {"Si": -0.36, "C": -0.36, "Er": 0.0}, "cells": [{"contact_face": "(0001)", "contact_strains_percent": [-0.9, -0.9], "area_angstrom2": 32.8, "formula": "C29Er18Si31", "electron_barrier_eV": 2.16, "hole_barrier_eV": 0.98, "interface_energy_J_per_m2": 0.91, "rough_electron_barrier_at_the_opposite_face_eV": 1.37, "k_mesh": [6, 6, 1], "largest_force_eV_per_angstrom": 0.062, "relaxation_settled": true, "thickest_mixed_layer_angstrom": 0.0, "contact_atoms": 18, "contact_atoms_over_3.6_angstrom_from_the_semiconductors": 11, "structure_from_the_learned_potential": {"lattice_angstrom": [[6.152, 0.0, 0.0], [3.076, 5.327, 0.0], [-2.341, -1.756, 37.246]], "species": ["Er", "Er", "Er", "Er", "Er", "C", "Er", "Si", "Si", "C", "C", "C", "C", "Si", "Si", "Si", "Si", "Si", "Si", "C", "C", "C", "C", "Si", "Si", "Si", "Si", "C", "C", "C", "C", "Si", "Si", "Si", "Si", "C", "C", "C", "C", "Si", "Si", "Si", "Si", "C", "C", "C", "C", "Si", "Si", "Si", "Si", "C", "C", "C", "C", "Si", "Si", "Si", "Si", "C", "C", "C", "C", "Si", "Si", "Si", "Er", "Er", "Er", "Er", "Er", "Er", "Er", "Er", "Er", "Er", "Er", "Er"], "cartesian_positions_angstrom": [[5.412, 1.717, -13.654], [2.346, 0.006, -13.654], [2.296, 3.534, -13.632], [4.442, 3.597, -10.714], [1.085, 1.843, -10.505], [2.526, 3.388, -9.747], [4.236, -0.157, -10.431], [2.956, 3.51, -7.943], [6.123, 3.57, -7.943], [3.085, 1.773, -7.214], [6.24, 1.796, -7.267], [4.549, 4.366, -7.269], [7.643, 4.492, -7.268], [1.612, 0.806, -7.869], [4.662, 0.973, -7.849], [3.081, 1.776, -5.337], [4.595, 4.419, -5.362], [6.18, 1.785, -5.353], [7.674, 4.46, -5.362], [4.63, 0.902, -4.723], [6.148, 3.558, -4.728], [1.546, 0.874, -4.724], [3.056, 3.556, -4.722], [4.614, 0.888, -2.832], [6.152, 3.552, -2.832], [1.538, 0.888, -2.832], [3.076, 3.552, -2.832], [0.0, 0.0, -2.209], [7.69, 2.664, -2.209], [6.152, 5.327, -2.209], [4.614, 2.664, -2.209], [0.0, 0.0, -0.315], [7.69, 2.664, -0.315], [6.152, 5.327, -0.315], [4.614, 2.664, -0.315], [4.614, 0.888, 0.315], [6.152, 3.552, 0.315], [1.538, 0.888, 0.315], [3.076, 3.552, 0.315], [4.614, 0.888, 2.203], [6.152, 3.552, 2.203], [1.538, 0.888, 2.203], [3.076, 3.552, 2.203], [3.076, 1.776, 2.826], [4.614, 4.44, 2.826], [6.152, 1.776, 2.826], [7.69, 4.44, 2.826], [3.076, 1.769, 4.722], [4.618, 4.442, 4.721], [6.151, 1.776, 4.733], [7.685, 4.442, 4.721], [4.612, 0.886, 5.362], [6.151, 3.554, 5.358], [1.539, 0.886, 5.36], [3.075, 3.55, 5.339], [3.074, 3.546, 7.215], [6.151, 3.596, 7.26], [1.573, 0.863, 7.265], [4.578, 0.865, 7.267], [7.687, 2.662, 7.837], [0.0, -0.008, 7.839], [4.614, 2.664, 7.838], [3.076, -0.0, 7.931], [7.678, 2.688, 9.706], [4.624, 2.711, 9.706], [3.091, 5.256, 9.708], [3.088, 0.023, 10.442], [6.155, 1.758, 11.914], [3.078, 3.528, 11.941], [5.054, -0.006, 14.798], [5.146, 3.591, 14.808], [2.069, 1.714, 14.805], [6.138, 5.32, 17.727], [6.139, 1.764, 17.71], [3.059, 3.54, 17.716], [2.027, 1.774, 20.681], [5.115, 3.538, 20.668], [8.197, 5.33, 20.671]]}, "structure_relaxed_in_r2scan": {"lattice_angstrom": [[6.152, 0.0, 0.0], [3.076, 5.327, 0.0], [-2.303, -1.618, 36.204]], "species": ["Er", "Er", "Er", "Er", "Er", "C", "Er", "Si", "Si", "C", "C", "C", "C", "Si", "Si", "Si", "Si", "Si", "Si", "C", "C", "C", "C", "Si", "Si", "Si", "Si", "C", "C", "C", "C", "Si", "Si", "Si", "Si", "C", "C", "C", "C", "Si", "Si", "Si", "Si", "C", "C", "C", "C", "Si", "Si", "Si", "Si", "C", "C", "C", "C", "Si", "Si", "Si", "Si", "C", "C", "C", "C", "Si", "Si", "Si", "Er", "Er", "Er", "Er", "Er", "Er", "Er", "Er", "Er", "Er", "Er", "Er"], "cartesian_positions_angstrom": [[5.41, 1.634, -13.364], [2.309, -0.147, -13.45], [2.319, 3.357, -13.038], [4.452, 3.834, -10.432], [0.832, 1.929, -10.189], [2.442, 3.482, -9.783], [4.152, -0.054, -10.4], [2.907, 3.513, -7.941], [6.137, 3.594, -7.921], [3.091, 1.777, -7.22], [6.267, 1.798, -7.289], [4.537, 4.341, -7.266], [7.644, 4.514, -7.242], [1.639, 0.761, -7.856], [4.684, 1.0, -7.875], [3.082, 1.775, -5.34], [4.587, 4.404, -5.356], [6.194, 1.784, -5.363], [7.673, 4.466, -5.351], [4.635, 0.906, -4.727], [6.149, 3.555, -4.73], [1.55, 0.866, -4.729], [3.051, 3.55, -4.719], [4.614, 0.888, -2.832], [6.152, 3.552, -2.832], [1.538, 0.888, -2.832], [3.076, 3.552, -2.832], [0.0, 0.0, -2.209], [7.69, 2.664, -2.209], [6.152, 5.327, -2.209], [4.614, 2.664, -2.209], [0.0, 0.0, -0.315], [7.69, 2.664, -0.315], [6.152, 5.327, -0.315], [4.614, 2.664, -0.315], [4.614, 0.888, 0.315], [6.152, 3.552, 0.315], [1.538, 0.888, 0.315], [3.076, 3.552, 0.315], [4.614, 0.888, 2.203], [6.152, 3.552, 2.203], [1.538, 0.888, 2.203], [3.076, 3.552, 2.203], [3.076, 1.776, 2.826], [4.614, 4.44, 2.826], [6.152, 1.776, 2.826], [7.69, 4.44, 2.826], [3.076, 1.77, 4.722], [4.618, 4.442, 4.722], [6.152, 1.775, 4.735], [7.686, 4.443, 4.722], [4.612, 0.887, 5.358], [6.152, 3.554, 5.355], [1.54, 0.887, 5.359], [3.076, 3.551, 5.338], [3.077, 3.551, 7.213], [6.153, 3.595, 7.26], [1.575, 0.866, 7.263], [4.577, 0.867, 7.262], [7.691, 2.664, 7.834], [-0.001, -0.002, 7.834], [4.615, 2.665, 7.833], [3.077, 0.0, 7.948], [7.719, 2.687, 9.691], [4.59, 2.686, 9.693], [3.07, 5.285, 9.694], [3.074, 0.004, 10.446], [6.154, 1.776, 11.834], [3.073, 3.547, 11.858], [5.051, -0.017, 14.594], [5.146, 3.599, 14.595], [2.084, 1.702, 14.578], [6.148, 5.314, 17.374], [6.155, 1.764, 17.3], [3.078, 3.532, 17.372], [1.998, 1.752, 20.124], [5.152, 3.496, 20.115], [8.227, 5.363, 20.104]]}}], "notes_on_the_results": {"notes": ["the search could add or remove atoms at the chemical potentials given, as if from a reservoir, and the interface energy includes what that gained; had the two crystals been their only source, with pure elements left over, the same cells would give 1.08 J/m², or less if those elements reacted in turn", "the learned potential has this contact's own cell up to 4% from r²SCAN's, so its choice of cells, and the strain energy that the interface energy rests on, are less sure"]}, "run_times": ["structure search with the learned potential PET-MAD (78 atoms): 587 s on 16 vCPUs (AMD EPYC).", "r²SCAN relaxation in our DFT code (78 atoms): 558 s on 16 vCPUs (Intel Xeon).", "r²SCAN single point in our DFT code (78 atoms): 214 s on 16 vCPUs (AMD EPYC)."]}